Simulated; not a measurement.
{"formula": "LaAg3", "space_group": "Pmmn", "property": "optical response and colour of a metal", "method": {"name": "r²SCAN", "program": "dft", "known_error": "In our tests on 21 metals, its reflectance near 633 nm missed the measured one by 4 percentage points in the median, but by 19 to 28 in copper, TiN and AuAl₂, and in an earlier test by 38 in VN."}, "notes": ["The spectrum is that of independent particles, without local fields or spin–orbit coupling. The free electrons' damping isn't calculated, but taken as 0.1 eV. The transitions between bands are smeared by 0.1 eV, and their lifetimes, which would smooth peaks and dips, are left out.", "A reflectance is a flat surface's at normal incidence, and the colour is that of its mirror reflection in daylight. They and ε are means over polarisations. The film is free-standing and has that mean ε, and the sunlight is AM1.5G. The sphere is far smaller than the wavelength, and a value for a range is a mean over photon energy.", "r²SCAN puts the filled d bands of Ag too high, so any transitions from them begin too low, in a true metal by some tenths of an eV. r²SCAN misplaces the f levels of La, so the transitions from or to them are unreliable.", "The lowest plasmon is taken as the first energy at which ε₁ rises through zero with an ε₂ under 2, or under 5 if that zero is sharp. The strongest peak of energy loss can lie far higher. Over 8 eV ε₁ often grazes zero, so the plasmon can be many eV wide, and another zero could have counted. Its energy hasn't been tested against measurement."], "caution": "The crystal's structure or ground state is in some doubt; see the notes after the results.", "values": {"unscreened_plasma_energy_of_free_electrons_eV": 3.66, "least_unscreened_plasma_energy_over_polarisations_eV": 3.07, "polarisation_of_plasmon_and_onset": "along a", "lowest_plasmon_eV": 9.71, "interband_onset_eV": null, "reflectance_percent": {"450 nm": 48, "550 nm": 58, "633 nm": 63, "650 nm": 65}, "permittivity_at_633_nm": {"ε1": -7.9, "ε2": 11}, "interband_ε2": {"0.5 eV": 69, "0.75 eV": 52, "1 eV": 44, "1.25 eV": 32, "1.5 eV": 22, "2 eV": 10, "3 eV": 5.6, "5 eV": 7.5}, "plasmonic_quality_−ε1/ε2_at_633_nm": 0.75, "colour_CIELAB": {"L*": 81, "a*": -1, "b*": 10, "C*": 10}, "sunlight_absorbed_by_an_opaque_piece_percent": 37, "daylight_through_a_10_nm_film_percent": 39, "width_of_hyperbolic_range_eV": 0.0, "absorption_of_a_small_sphere_in_water_um2_per_um3": {"400 to 700 nm": 31, "700 to 1350 nm": 4.6}, "mean_interband_ε2_from_800_to_2500_nm": 42}, "structure": {"origin_choice": 2, "cell": {"a": 4.902, "b": 6.541, "c": 5.698}, "sites": [["La", "2a", 0.25, 0.25, 0.1443], ["Ag", "2b", 0.25, 0.75, 0.2488], ["Ag", "4e", 0.25, 0.0223, 0.6464]], "relaxed_in": "r²SCAN", "starting_structure": "a calculated one from the Alexandria database"}, "ground_state": {"method": "r²SCAN", "program": "dft", "energy_above_hull_meV_per_atom": 58, "magnetic_order": "none"}, "notes_on_the_results": {"notes": ["The free electrons' plasma energy is 3.66 eV (4.0 along a, 3.8 along b and 3.1 along c). The plasmon is given for light polarised along a, where the crystal conducts best. That polarisation's ε₁ first rises through zero at 2.96 eV, but with an ε₂ of 4.6 that is too damped to count as a plasmon. With such a loss a zero counts only if its width is under a fifth of its energy, and this one's width is 1.60 eV. The lowest zero that is sharp, or has little loss, is the plasmon at 9.71 eV.", "Up to 8 eV, the mean ε₂ of the transitions between bands has a local peak of 7.7 at 4.8 eV. For light polarised along a, the ε₂ of the transitions between bands is already over 1 at 0.3 eV, the lowest energy that is looked at, so no onset is given. A clear window, in which it stays under 1 just above the plasmon, is looked for only where the plasmon lies under 5 eV.", "At 633 nm, by axis, ε is −7.1 + 9.3i along a, −11 + 11i along b and −5.9 + 11i along c. Depending on the polarisation, it reflects 61% along a, 69% along b and 57% along c, a contrast of 11 points by the unrounded values.", "Between 0.5 and 5 eV, a small sphere of it in water absorbs with its most prominent peak at 3.36 eV, where its cross-section for each volume is 52 μm² per μm³ and ε is −2.1 + 4.2i for the polarisation that absorbs most. The sphere's plasmon needs ε₁ near −3.5 and a small ε₂.", "From 2.96 eV to 3.83 eV, ε₁ is negative for one polarisation and positive for another, and that is the widest of several such stretches. But to count as hyperbolic it has to be larger in size than ε₂ in both, and no such range is 0.05 eV wide. Within that stretch it comes nearest at 3.41 eV, where ε is 2.1 + 4.8i along a, −1.8 + 4.1i along b and −0.74 + 6.6i along c.", "The remaining notes are on the crystal's structure and ground state.", "Another structure of this formula, one from OQMD in space group Cmcm, lies 52 meV per atom below the crystal."]}, "run_times": {"this_property": ["r²SCAN single point with independent-particle optics (8 atoms, 336 k-points, 168-point k-mesh for the optics, 146 bands, k·p interpolation between the k-points): 68 s on 4 vCPUs (AMD EPYC)."]}}